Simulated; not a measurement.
{"formula": "K3SeF", "space_group": "Pm-3m", "property": "electric field gradients and quadrupole couplings", "method": {"name": "r²SCAN+rVV10", "program": "dft", "known_error": "In our tests on 74 crystals, 83 quadrupole couplings of various elements lay typically 10% from the measured ones, and within 25% four times in five, though small ones can be far off."}, "notes": ["The gradients are for atoms at rest. Vzz is the tensor's principal value of largest size. A coupling is the size of eQVzz/h, for the isotope's tabulated quadrupole moment Q (Stone, IAEA, INDC(NDS)-0833, 2021).", "The remaining notes are on the crystal's structure and ground state.", "The gap in r²SCAN+rVV10 is typically 20 to 30% too narrow, by our tests."], "values": {"sites": {"K": {"Vzz_1e21_V_per_m2": -2.56, "asymmetry": 0.0, "Vzz_axis": "along ⟨100⟩ (towards a neighbouring F)", "isotope": "39K", "quadrupole_coupling_size_MHz": 3.74, "highest_NQR_line_MHz": 1.87}, "Se": {"Vzz_1e21_V_per_m2": 0.0}, "F": {"Vzz_1e21_V_per_m2": 0.0}}}, "structure": {"cell": {"a": 5.055}, "sites": [["K", "3c", 0, 0.5, 0.5], ["Se", "1a", 0, 0, 0], ["F", "1b", 0.5, 0.5, 0.5]], "relaxed_in": "r²SCAN+rVV10", "starting_structure": "a calculated one from the Alexandria database"}, "ground_state": {"method": "r²SCAN+rVV10", "program": "dft", "energy_above_hull_meV_per_atom": 0, "magnetic_order": "none"}, "notes_on_the_results": {"notes": ["Among the atoms of K, Vzz lies along 3 different directions."]}, "run_times": {"this_property": ["r²SCAN+rVV10 single point with electric field gradients (5 atoms, 500 k-points): 8 s on 4 vCPUs (Intel Xeon)."]}}